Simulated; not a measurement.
{"formula": "TiPd3", "space_group": "P6_3/mmc", "property": "relaxed structure and ground state", "method": {"name": "r²SCAN-L", "program": "VASP 6.6.1", "in_general": "The crystal is relaxed with density functional theory in VASP, a plane-wave PAW code, using r²SCAN-L, a meta-GGA functional that takes the density's Laplacian in place of the orbitals' kinetic energy, with spin. DFT starts from a learned potential's guess (PET-MAD or PET-OMat) where that lies near the starting structure, and from the starting structure too where the guess goes far. A few collinear magnetic orders are tried wherever a moment survives, and the relaxation keeps the starting symmetry unless such an order lowers it. All this is at 0 K, for perfectly ordered crystals, without zero-point energy, spin–orbit coupling, a Hubbard U or long-range dispersion forces. VASP gives the energies, forces and stresses, and our own optimiser moves the atoms and the cell, with the stress corrected for the finite cutoff. With moments it converges badly in VASP at these settings. In our tests on 16 small magnets a tenth of its runs failed, and only four crystals had a result after four or more hours on 16 CPUs. Four elements that it doesn't take here converged in it to energies that seem too low by over 0.1 eV per atom, and a compound could do the same.", "caveats": ["In our tests this functional took one or more elements, which it isn't run on, to energies that seem too low by over 0.1 eV per atom. A compound could do the same."]}, "structure": {"cell": {"a": 5.541, "c": 9.051}, "sites": [["Ti", "2a", 0, 0, 0], ["Ti", "2c", "1/3", "2/3", 0.25], ["Pd", "6g", 0.5, 0, 0], ["Pd", "6h", 0.8339, 0.6678, 0.25]], "relaxed_in": "r²SCAN-L", "starting_structure": "a calculated one from the Materials Project", "before_relaxation": {"space_group": "P6_3/mmc", "cell": {"a": 5.514, "c": 8.99}, "sites": [["Ti", "2a", 0, 0, 0], ["Ti", "2c", "1/3", "2/3", 0.25], ["Pd", "6g", 0.5, 0, 0], ["Pd", "6h", 0.8335, 0.667, 0.25]]}}, "values": {"volume_Å3_per_atom": 15.04, "density_g_per_cm3": 10.13, "formation_energy_eV_per_atom": -0.605, "band_gap_eV": 0.0, "magnetic_order": "none"}, "notes_on_the_results": {"notes": ["Relaxed TiPd₃: space group P6_3/mmc, 16 atoms in the primitive cell, 15.04 Å³ per atom, 10.13 g/cm³", "Neighbours: Ti1 has 12 Pd at 2.77 Å [cuboctahedron]. Ti2 has 12 Pd at 2.77 Å [anticuboctahedron]. Pd1 has 4 Ti at 2.77 Å and 8 Pd at 2.77 Å [cuboctahedron]. Pd2 has 8 Pd (2 at 2.76, 4 at 2.77 and 2 at 2.78 Å) and 4 Ti at 2.77 Å [anticuboctahedron]. The shortest Ti–Ti distance is 3.92 Å.", "Formation energy: −0.605 eV per atom, from hcp Ti (space group P6_3/mmc) and fcc Pd (space group Fm-3m, ferromagnetic in r²SCAN-L, unlike the real metal).", "Magnetism: no moments. No lower state came from starting with parallel spins.", "Band gap (r²SCAN-L): none, so it is a metal. The density of states at the Fermi level, averaged over about 0.1 eV, is 0.35 per eV per atom."]}, "run_times": {"this_calculation": ["VASP, r²SCAN-L single point, 2 runs (16 atoms, light settings): 10 min (32 k-points, spin-polarised) and 16 min (144 k-points) on 4 vCPUs.", "VASP, r²SCAN-L single point, 2 runs (16 atoms): 7.7 min (245 k-points) and 8.6 min (144 k-points, spin-polarised, light settings) on 16 vCPUs (AMD EPYC).", "The learned potential PET-OMat, finite-difference Hessian to precondition DFT's relaxation, 2 runs (16 atoms): 9 s each on 4 vCPUs (AMD EPYC).", "VASP, r²SCAN-L relaxation, 2 runs (16 atoms, 3 steps): 12 min (144 k-points) and 17 min (245 k-points) on 16 vCPUs (AMD EPYC).", "VASP, r²SCAN-L single point with band energies (16 atoms, 245 k-points, bands at 64 k-points): 14 min on 16 vCPUs (AMD EPYC).", "Together these used 18 vCPU-hours."]}}